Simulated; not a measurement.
{"step": "O–H → H on another O, sought towards the channel's middle, in a cell of charge +1", "site": "one of the stack's own O atoms", "place": "3.1 Å into the amorphous HfO₂ from interface 2, amorphous InGaZn₄O₇ over amorphous HfO₂", "stack": "amorphous HfO₂ on amorphous InGaZn₄O₇", "series": ["a proton's hop in amorphous HfO₂, towards the channel's middle, in a stack of amorphous HfO₂ on amorphous InGaZn₄O₇, by its depth at interface 2, amorphous InGaZn₄O₇ over amorphous HfO₂"], "model": "The clean cell has 263 atoms and is 11.0 × 11.0 Å in the plane. It repeats 14 Å of amorphous InGaZn₄O₇ and 12 Å of amorphous HfO₂, with no vacuum. The periodic stack has 14 Å of amorphous InGaZn₄O₇ and 12 Å of amorphous HfO₂, with two abrupt interfaces and no hydrogen. Both glasses were melted and quenched together, with walls to keep their cations from mixing, on the learned potential NEP89, and then annealed on the learned potential PET-MAD, while a restraint kept the layers from polarising along the normal. This one was chosen from 10 that r²SCAN relaxed, by their energies, gaps, built-in fields and odd coordinations. r²SCAN aged it by keeping whichever of 560 local disturbances lowered it, and relaxed its atoms and its period at a fixed area. It is one model of many possible local structures.", "method": "Plane-wave PAW DFT in our DFT code, with waves that fade out about a cutoff of 510 eV and end at 561, the one k-point (¼, ¼, ¼) and 0.01 eV of Gaussian smearing. A model of springs sketched routes for this step, with its possible partners and the sides from which they meet. A learned potential followed those, and proposed 3 routes. The meta-GGA r²SCAN took a single point at each one's top, and relaxed the ends of each, with all atoms free in a fixed lattice. It ran a climbing-image nudged elastic band of five inner images on 3 of them, and the one with about the lowest top is given, with a preference for the named bonds and for low ends. The screened hybrid HSE06 then relaxed that route's ends and band again. The values in the double range-separated hybrid HISS are single points on HSE06's structures. A charge's periodic images are removed by this study's own solution of Komsa and Pasquarello's model for layered dielectrics. A band edge is the bulk's in the same functional, lined up by the potential in its layer. Every functional's start, top and end were solved with a search for lower electronic states. This is one step at one site of one model, and another mechanism can be lower. The energies have no vibrations, tunnelling or temperature.", "known_errors": "Against 10 measured activation energies of H₂'s reaction with dangling bonds and of the H's loss, with zero-point terms, HSE06 was 0.35 eV off on average (16% of their size). That missed our marks, but beat predicting no change between like cases. The others' mean misses were: HISS 0.36 eV (17%), r²SCAN 0.39 eV (18%). At the Si and Ge of a channel, its barriers counted from H₂ in the gas were on average 0.33 eV too low (21%), and its energies to free an H atom 0.48 eV too high (18%). Some of the measured barriers count from H₂ dissolved in the oxide, which could move that first error by 0.1 eV (6%) either way. Those are all in Si, SiGe, SiC or SiO₂, and no other material's, passivant's or step's energy was checked. In 162 cases drawn at random, a wider search from another seed found a top over 0.1 eV lower in r²SCAN for 11, by up to 1.05 eV (65% of its barrier). In 124 cases, VASP's r²SCAN barrier on the same structures differed by 0.01 eV on average (0.9%).", "notes": ["In r²SCAN another route's end, with the products placed otherwise, lies 0.41 eV under this one's, so the barrier from there is that much higher.", "The two paths differ in whether Hf168–O218, O70–Hf153, O75–Hf165, O119–Hf171, Hf144–H264, Hf160–O227, Ga3–O67, Hf146–O237 and Hf171–O227 change, so some of the functionals' spread may come from that."], "conventions": "The reaction energy is the end's less the start's. Each is this route's own local minimum, with the reactants or the products side by side, and their lowest form can lie well under it. Atoms keep their numbers in the clean stack, but for added ones and the site's own H, which follow those, and z runs across the layers. Each near atom is given in one periodic image, so a bond may cross the cell's edge. An IAO charge is an atom's charge in our DFT code's intrinsic atomic orbitals. This thin cell's gap is wider than the bulk's, so it can hold a carrier on atoms that it would leave in a thick layer.", "bonds_in_HSE06": {"broken": ["O70–Hf157", "Hf168–O218", "Hf177–O260", "O206–H264"], "formed": ["Ga3–O67", "Hf151–O231", "O260–H264"]}, "barrier_eV": {"HSE06": 0.42, "HISS": 0.46, "r²SCAN": 0.24}, "reverse_barrier_eV": {"HSE06": 0.26, "HISS": 0.26, "r²SCAN": 0.22}, "reaction_energy_eV": {"HSE06": 0.16, "HISS": 0.2, "r²SCAN": 0.01}, "agreement_of_the_functionals": {"spread_of_the_barrier": "0.22 eV, or 52% of HSE06's barrier", "all_give_the_reaction_energy_one_sign": true}, "paths": {"HSE06": {"distance_along_it_angstrom": [0.0, 0.74, 1.53, 2.08, 2.83, 3.34, 3.78], "uncorrected_energy_eV": [0.0, 0.09, 0.39, 0.41, 0.43, 0.22, 0.19], "lengths_angstrom": {"Ga3–O67": [2.72, 2.69, 2.68, 2.64, 2.62, 2.51, 2.29], "O70–Hf157": [2.32, 2.38, 2.42, 2.51, 2.72, 2.84, 2.99], "Hf151–O231": [3.18, 3.13, 3.04, 2.95, 2.76, 2.77, 2.73], "Hf168–O218": [2.54, 2.67, 2.69, 2.74, 2.8, 2.81, 2.84], "Hf177–O260": [2.33, 2.39, 2.47, 2.69, 3.01, 3.15, 3.28], "O206–H264": [1.01, 1.0, 0.97, 1.0, 1.13, 1.58, 1.68], "O260–H264": [2.67, 2.49, 1.89, 1.6, 1.29, 1.0, 0.99]}}, "r²SCAN": {"distance_along_it_angstrom": [0.0, 0.77, 1.64, 2.4, 3.11, 3.51, 3.98], "uncorrected_energy_eV": [0.0, 0.06, 0.16, 0.21, 0.24, 0.07, 0.03], "lengths_angstrom": {"O70–Hf153": [2.62, 2.54, 2.66, 2.85, 3.03, 3.07, 3.21], "O70–Hf157": [2.46, 2.52, 2.51, 2.55, 2.7, 2.78, 2.97], "O75–Hf165": [2.73, 2.71, 2.92, 3.12, 3.22, 3.23, 3.23], "O119–Hf171": [2.82, 2.65, 2.85, 3.1, 3.23, 3.24, 3.28], "Hf144–H264": [2.28, 2.49, 2.82, 3.08, 3.49, 3.74, 3.95], "Hf146–O237": [2.88, 2.86, 2.8, 2.71, 2.65, 2.62, 2.55], "Hf151–O231": [3.25, 3.14, 3.02, 2.92, 2.73, 2.74, 2.7], "Hf160–O227": [2.37, 2.36, 2.76, 3.12, 3.21, 3.2, 3.19], "Hf171–O227": [3.01, 2.98, 2.7, 2.4, 2.31, 2.3, 2.29], "Hf177–O260": [2.29, 2.34, 2.47, 2.71, 2.98, 3.07, 3.27], "O206–H264": [1.01, 0.97, 0.99, 1.01, 1.14, 1.53, 1.69], "O260–H264": [2.46, 2.04, 1.71, 1.6, 1.3, 1.02, 0.99]}}}, "hydrogen's_vibrations_in_r²SCAN": {"moving_atoms_with_all_others_held": ["H264"], "harmonic_modes_per_cm": {"start": [914, 1227, 2589], "top": [580, 1280, 1571], "end": [909, 1185, 3054]}, "note": "The top's unstable mode needs atoms that are held here, so it isn't among these, and the top's zero-point term keeps a mode too many.", "zero_point_energy_to_add_eV": {"barrier": {"H": -0.08, "D": -0.057}, "reverse_barrier": {"H": -0.106, "D": -0.075}, "reaction_energy": {"H": 0.026, "D": 0.018}}}, "rates": {"about": "Estimates as (kT/h) exp(−barrier/kT), with any zero-point term above, and with no entropy or tunnelling. They are for atoms that already lie as at that end, so the supply of a reactant isn't in them. A barrier under 0.15 eV has none, nor has a path with no top between its ends, or an end that is held or that lies over a dip. The isotope ratio is from the harmonic partition functions of the modes above. An error of 0.1 eV is a factor of 18 at 125 °C, and of 6 at 400 °C.", "forward at 125 °C": {"log10_per_second": {"HSE06": 8.6, "HISS": 8.1, "r²SCAN": 10.9}, "spread_in_decades": 2.8, "rate_over_that_with_D_for_every_moving_H": 1.8}, "forward at 400 °C": {"log10_per_second": {"HSE06": 10.6, "HISS": 10.3, "r²SCAN": 11.9}, "spread_in_decades": 1.6, "rate_over_that_with_D_for_every_moving_H": 1.4}, "reverse at 125 °C": {"log10_per_second": {"HSE06": 11.0, "HISS": 11.0}, "spread_in_decades": 0.0, "rate_over_that_with_D_for_every_moving_H": 2.3}, "reverse at 400 °C": {"log10_per_second": {"HSE06": 12.0, "HISS": 12.0}, "spread_in_decades": 0.0, "rate_over_that_with_D_for_every_moving_H": 1.5}}, "electrons_in_HSE06": {"gap of amorphous InGaZn₄O₇, eV": 2.47, "start": {"iao_charges": {"H264": 0.35, "O206": -0.76, "O260": -1.12}}, "top": {"iao_charges": {"H264": 0.33, "O206": -0.79, "O260": -1.12}}, "end": {"iao_charges": {"H264": 0.33, "O206": -0.81, "O260": -1.04}}}, "ends_in_HSE06": {"start": [{"atom": "H264", "bonds_angstrom": {"O206": 1.014}}, {"atom": "O206", "bonds_angstrom": {"H264": 1.014, "Hf177": 2.06, "Hf160": 2.081}, "bond_angles_degrees": [101.3, 119.2, 127.7]}, {"atom": "O260", "bonds_angstrom": {"Zn57": 1.962, "Zn54": 1.972, "Hf151": 2.193, "Hf177": 2.333}, "bond_angles_degrees": [91.0, 95.9, 104.3, 116.1, 121.4, 126.2]}], "end": [{"atom": "H264", "bonds_angstrom": {"O260": 0.987}}, {"atom": "O206", "bonds_angstrom": {"Hf160": 1.987, "Hf177": 2.031}, "bond_angles_degrees": [124.6]}, {"atom": "O260", "bonds_angstrom": {"H264": 0.987, "Zn54": 1.891, "Zn57": 2.009, "Hf151": 2.514}, "bond_angles_degrees": [85.6, 88.6, 94.0, 106.0, 112.0, 158.5]}]}, "near_atoms_in_HSE06_angstrom": {"start": {"H264": [0.78, 0.3, -1.33], "O206": [-0.08, 0.83, -1.26], "O260": [-0.42, -1.03, 0.65], "Zn54": [1.51, -0.64, 0.7], "Hf177": [-1.48, -0.67, -1.39], "Hf160": [-0.47, 2.49, -0.06], "O70": [-0.19, -2.22, -1.62], "Zn57": [-1.65, -0.28, 1.98], "O141": [-2.0, 1.42, 0.89], "O69": [2.1, -0.34, -1.26], "O120": [0.64, 2.2, 1.64], "Hf151": [-0.01, -3.16, 0.32], "O255": [1.86, -2.61, 0.69], "O227": [-2.8, 0.96, -1.73], "O248": [-3.27, -1.39, -0.7], "O231": [-2.45, -2.09, 2.06], "Hf144": [2.92, 1.27, -2.16], "O133": [1.22, 3.57, -0.46], "O114": [-1.03, 3.12, -2.08], "O187": [1.43, 1.69, -3.43], "O90": [-1.47, 0.84, 3.58], "O115": [1.04, -1.1, -3.82], "Hf153": [2.51, -1.94, -2.69], "Hf157": [-0.43, -2.69, -3.87], "O218": [-0.12, -4.28, -5.3], "Hf168": [0.95, -2.71, -6.98], "Ga3": [-3.96, 2.41, 6.71], "O67": [-5.43, 1.26, 8.7]}, "top, those over 0.1 Å from the start": {"H264": [0.0, 0.0, 0.0], "O206": [-0.05, 0.69, -0.89], "O260": [-0.05, -0.84, 0.98], "Zn54": [1.81, -0.67, 0.88], "Hf177": [-1.49, -0.62, -1.65], "O70": [-0.29, -2.16, -1.38], "O69": [2.36, -0.62, -1.15], "O120": [0.61, 2.31, 1.73], "Hf151": [0.03, -3.08, 0.44], "O255": [1.94, -2.68, 0.76], "O248": [-3.17, -1.39, -0.81], "O231": [-2.17, -2.14, 1.83], "Hf144": [2.75, 1.15, -2.01], "O187": [1.29, 1.61, -3.34], "O115": [0.95, -1.15, -3.83], "Hf157": [-0.48, -2.78, -4.02], "O218": [-0.2, -4.47, -5.25], "Hf168": [1.0, -2.72, -7.09]}, "end, those over 0.1 Å from the start": {"H264": [-0.14, -0.22, 0.45], "O206": [-0.07, 0.73, -0.94], "O260": [0.03, -0.76, 1.26], "Zn54": [1.86, -0.63, 0.78], "Hf177": [-1.48, -0.56, -1.65], "O70": [-0.37, -2.1, -1.16], "Zn57": [-1.71, -0.26, 2.13], "O141": [-2.04, 1.38, 0.99], "O69": [2.35, -0.6, -1.18], "O120": [0.6, 2.31, 1.74], "Hf151": [0.06, -3.15, 0.5], "O255": [1.95, -2.65, 0.77], "O248": [-3.18, -1.37, -0.8], "O231": [-2.13, -2.16, 1.81], "Hf144": [2.73, 1.16, -2.05], "O187": [1.29, 1.62, -3.39], "O90": [-1.5, 0.89, 3.7], "O115": [0.94, -1.17, -3.83], "Hf157": [-0.49, -2.79, -4.07], "O218": [-0.2, -4.5, -5.25], "Hf168": [1.02, -2.73, -7.11], "Ga3": [-4.07, 2.31, 6.87], "O67": [-5.3, 1.33, 8.54]}}, "other_routes_in_r²SCAN": ["Its top lies 0.10 eV over the given one's.", "Its top lies 0.15 eV over the given one's."], "run_times": ["r²SCAN relaxation in our DFT code (263 atoms): 108 s on 16 vCPUs (AMD EPYC).", "r²SCAN single point with a search for lower states in our DFT code, 4 runs (263 to 264 atoms): 173 to 272 s each on 32 vCPUs (AMD EPYC).", "sketches of the reaction's routes from a model of springs: 4 s on 2 vCPUs (AMD EPYC).", "searches for saddles and their ends with a learned potential, and not DFT (264 atoms): 30 s on one shared H100.", "r²SCAN single point in our DFT code, 3 runs (264 atoms): 76 to 131 s each on 16 vCPUs (AMD EPYC, Intel Xeon).", "r²SCAN relaxation of a reaction's end in our DFT code, 6 runs (264 atoms): 279 to 398 s each on 16 vCPUs (AMD EPYC, Intel Xeon).", "r²SCAN elastic band in our DFT code, 3 runs (264 atoms): 771 to 919 s each on 32 vCPUs (AMD EPYC).", "HSE06 relaxation in our DFT code (263 atoms): 42 s on one H200.", "HSE06 single point with a search for lower states in our DFT code (263 atoms): 1,211 s on 32 vCPUs (AMD EPYC).", "HSE06 relaxation of a reaction's end in our DFT code (264 atoms): 35 s on one H200.", "HSE06 relaxation of a reaction's end in our DFT code (264 atoms): 29 s on one H100.", "HSE06 elastic band in our DFT code (264 atoms): 140 s on one H200.", "HSE06 single point with a search for lower states in our DFT code (264 atoms): 66 s on one H200.", "HSE06 single point with a search for lower states in our DFT code, 2 runs (264 atoms): 63 to 64 s each on one H100.", "HISS single point with a search for lower states in our DFT code, 2 runs (264 atoms): 79 to 92 s each on one H200.", "HISS single point with a search for lower states in our DFT code (263 atoms): 1,617 s on 32 vCPUs (AMD EPYC).", "HISS single point with a search for lower states in our DFT code (264 atoms): 94 s on one H100.", "r²SCAN displacements of hydrogen in our DFT code, 3 runs (264 atoms): 267 to 367 s each on 16 vCPUs (AMD EPYC)."]}